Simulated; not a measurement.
{"formula": "LiCeZrS4", "space_group": "Imma", "property": "plasma frequency and Fermi velocity", "method": {"name": "r²SCAN", "program": "The DFT code and BoltzTraP2 26.3.1", "known_error": "In our tests on 28 metals, its plasma frequencies missed the measured ones by 13% in the median and were mostly too high, most of all in the magnets Fe and FeSn, at 1.7 and 2.6 times the measured."}, "notes": ["BoltzTraP2 interpolated the bands from 729 irreducible k-points. The sums over the Fermi surface are at 300 K, without spin–orbit coupling. The plasma frequency is Drude's, unscreened. All electrons are taken to have one mean free path λ, which isn't calculated. Correlations that make electrons heavier are left out.", "These are the figures of the magnetic order that is given, and can change much with that order.", "Where Ce's 4f states lie at the Fermi level, their correlation can make the real velocity and plasma frequency far lower.", "The remaining notes are on the crystal's structure and ground state.", "r²SCAN leaves the 4f electron of trivalent Ce at the Fermi level, which can make an insulator a metal. A partly filled 4f shell has several states in r²SCAN, and a calculation can end in one that is up to 0.1 eV per atom above the lowest.", "r²SCAN can give a metal moments that are too large, or that the real one lacks, and can choose the wrong order."], "caution": "The crystal's structure or ground state is in some doubt; see the notes after the results.", "structure": {"cell": {"a": 7.547, "b": 8.215, "c": 11.237}, "sites": [["Li", "4e", 0, 0.25, 0.62], ["Ce", "4a", 0, 0, 0], ["Zr", "4c", 0.25, 0.25, 0.25], ["S", "8h", 0, 0.0312, 0.2518], ["S", "8i", 0.2522, 0.25, 0.0218]], "relaxed_in": "r²SCAN", "starting_structure": "a calculated one from the Alexandria database"}, "values": {"plasma_frequency_eV": 0.63, "rms_fermi_velocity_1e5_m_per_s": 1.16, "resistivity_times_mean_free_path_1e-16_ohm_m2": 256, "lowest_plasma_frequency_eV": 0.39, "highest_plasma_frequency_eV": 0.87, "resistivity_times_mean_free_path_along_best_axis_1e-16_ohm_m2": 172, "resistivity_times_mean_free_path_along_worst_axis_1e-16_ohm_m2": 573, "spin_polarisation_of_current_percent": 23}, "ground_state": {"method": "r²SCAN", "program": "dft", "energy_above_hull_meV_per_atom": 70, "magnetic_order": "ferromagnetic", "kind_of_order_is_decided_in_this_method": false}, "notes_on_the_results": {"notes": ["The plasma frequency is 0.87 eV along a, 0.51 along b and 0.39 along c, with a root mean square of 0.63.", "The resistivity times λ is 172 × 10⁻¹⁶ Ω m² along a, 242 along b and 573 along c, with a harmonic mean of 256.", "The mean plasma frequency is 0.49 eV for the majority spin and 0.39 eV for the minority spin, which add in squares. In these sums the two spins have 0.25 and 0.03 states per eV and atom, with root-mean-square velocities of 0.96 and 2.32 × 10⁵ m/s. With one relaxation time, the current's spin polarisation is 23%, in favour of the majority spin.", "The remaining notes are on the crystal's structure and ground state.", "The magnetic order is undecided, since the lowest states are too close to rank with confidence."]}, "run_times": {"this_property": ["r²SCAN single point with band energies, 7 runs (14 atoms, 288 k-points, spin-polarised): from 1.7 min (bands at 46 k-points) to 5.3 min (bands at 320 k-points) on 16 vCPUs (Intel Xeon), summing to 24 min.", "BoltzTraP2, band interpolation and Boltzmann transport, 4 runs (14 atoms, 8 bands): from 3 s (280 irreducible k-points) to 5 s (729 irreducible k-points) on 4 vCPUs (Intel Xeon), summing to 17 s.", "Together these used 6.5 vCPU-hours."]}}